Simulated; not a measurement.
{"fragment": "HfH(cyclo[CCHCHCHCH])", "formula": "HfC5H5", "face": "HfN(100)", "about": "Part of a network of reactions for the thermal atomic layer deposition of HfN on itself. The slab was cut from the crystal at rev-vdW-DF2's lattice (a = 4.529 Å), and is 6.9 Å thick, with its lowest 50% of atoms held and Hf and N outermost. In rev-vdW-DF2 it had the lowest surface energy of 6 endings with the film's own formula, of 6 low-index faces that aren't polar, each in its smallest cell. In rev-vdW-DF2's tests of this slab with Cl, CO and an adatom, a finer k-mesh than the energies' moved an energy of adsorption by up to 0.02 eV (1.1%), a wider cell (where the site was the same) by 0.01 eV (0.6%), and more held layers by 0.07 eV (3.0%), where the percentages are of those energies' mean size. Its low work function can bring the program's warning of density in the vacuum, but 7.5 Å more vacuum moved the energies of NH₃, NH₂ and Br by at most 0.001 eV (0.1% of their binding). Vibrations are taken on a rigid slab, so by the reduced mass the stretch of a bond to one of its N, other than H's, can be a quarter or more too low.", "method": "Plane-wave PAW DFT. rev-vdW-DF2 made the structures and vibrations, from starts that learned potentials proposed, and r²SCAN+rVV10, optB88-vdW and RPBE are single points on those structures. optB88-vdW is close kin to rev-vdW-DF2, so their agreement shows little, and RPBE has no dispersion, so it binds large fragments too weakly. A star marks what is adsorbed. Each fragment is alone in its cell on a clean face, where a film that grows is crowded and rough. Energies are electronic, with no zero-point energy unless they say so. The slab is Hf40N40, with its lowest 40 atoms held, in a cell of 1.03 nm² by 25 Å, with a dipole correction. Its k-mesh is 2×2 shifted for structures and 3×3 for energies, which are extrapolated from a Gaussian smearing of 0.2 eV. Each energy had a search for lower electronic states. rev-vdW-DF2's also tested for a magnet, and the other methods have spin only where it found one. Free molecules and solids were relaxed in rev-vdW-DF2 too, in cells and meshes of their own, and each method has one cutoff for them and the slab. Atoms count as bonded within 1.22 times the sum of their covalent radii plus 0.1 Å, and hollows of different stacking aren't told apart. Wavenumbers are with the slab held still, so by the reduced mass the stretch of a bond to one of its atoms is too low, by up to about half where that atom is much the lighter.", "search": "The learned potential PET-MAD relaxed 112 starts, which were made by docking it at random sites. It then tried 96 changes to the lowest. Another learned potential relaxed 144 more starts. DFT relaxed 3 of the proposed structures.", "known_errors": ["Against 9 binding energies of H, O and small molecules on Ru, Rh and Ir, derived from measurements, the mean absolute error was 0.33 eV (29% of the mean size) in rev-vdW-DF2, 0.49 (43%) in r²SCAN+rVV10, 0.33 (29%) in optB88-vdW and 0.29 (25%) in RPBE. In rev-vdW-DF2, all of them were too strong. RPBE's error is mostly that of NH₃ and two alkanes, which it binds too weakly or not at all. In rev-vdW-DF2, 7 differences between them of over 0.2 eV (0.61 on average) were 25% off, and 100% had the right sign. So rev-vdW-DF2 missed our pass mark (0.2 eV and 25%, with differences under 50% off and 85% right in sign). Trends between faces are barely tested. No measured case had a halogen, a precursor or a large ligand, or was on Mo or a compound.", "In all 26 whole reactions that were checked against tabulated enthalpies (of metal halides, carbonyls and RuO₄), all four methods put the way from the gaseous precursor to the film too far uphill, by a mean 1.6 to 1.9 eV a molecule (47% to 57% of the mean size). Their spread doesn't show this error, and how it's shared among the steps is unknown.", "A random 75 early fragments were searched again, about three times as hard and from another seed. In rev-vdW-DF2 that found a state over 0.1 eV lower (3% of a mean formation energy) in 6 of them, by at most 0.8 eV. The larger ones among them had had about 50 to 65 starts on PET-MAD, where later ones have 112."], "first_starts_that_became_something_else_on_PET-MAD": {"HfH2(cyclo[CCCHCHCH])*": 1, "Hf(Cp)*": 1}, "formation_energy_eV": {"reaction": "Hf(solid) + 5 CH4(g) → HfH(cyclo[CCHCHCHCH])* + 7.5 H2(g)", "rev-vdW-DF2": 4.2, "r²SCAN+rVV10": 4.47, "optB88-vdW": 3.96, "RPBE": 5.64, "range": "1.68 eV, 37% of their mean size (0.51 eV without RPBE)", "signs": "agree"}, "in_rev-vdW-DF2": {"bonded": "Hf to 4 Hf and 1 N; C to 1 Hf; H to 1 Hf", "bonds_to_the_slab_Å": {"Hf1–N(s)": [2.1], "Hf1–Hf(s)": [3.08, 3.16, 3.17, 3.19], "C2–Hf(s)": [2.27], "H11–Hf(s)": [2.03]}, "own_bonds_Å": {"Hf1–C2": 2.34, "Hf1–C3": 2.43, "C2–C3": 1.45, "Hf1–C5": 2.59, "C3–C5": 1.42, "Hf1–C7": 2.59, "C5–C7": 1.42, "Hf1–C9": 2.43, "C2–C9": 1.45, "C7–C9": 1.42, "Hf1–H11": 2.01}, "bader_charge_e": -0.55, "bader_charges_e": {"Hf1": 1.32, "C2": -0.6, "C3": -0.2, "C5": -0.16, "C7": -0.16, "C9": -0.2}, "work_function_eV": {"clean": 2.87, "with_it": 3.41}, "d_band_centre_of_the_bonded_atoms_when_clean_eV": 1.44, "largest_move_of_a_slab_atom_Å": 0.21, "wavenumbers_cm-1": "49 72 82 140 146 183 235 322 352 534 590 653 763 768 803 834 836 862 1001 1009 1039 1079 1098 1136 1256 1302 1318 1377 1401 3099 3106 3114 3124", "poses_and_their_eV_above_it_on_the_structures_mesh": [["Hf to 4 Hf and 1 N; C to 1 Hf; H to 1 Hf", 0.0], ["Hf to 4 Hf and 1 N; C to 1 Hf; H to 1 Hf", 0.29]], "structure_Å": "Hf1 0.00 0.00 2.08; C2 -1.04 -2.08 2.33; C3 0.18 -2.20 3.10; H4 1.03 -2.82 2.84; C5 0.10 -1.39 4.27; H6 0.87 -1.27 5.03; C7 -1.17 -0.76 4.27; H8 -1.54 -0.08 5.03; C9 -1.87 -1.18 3.10; H10 -2.88 -0.88 2.84; H11 0.89 1.80 1.97; Hf(s) 0.99 1.99 -0.05; Hf(s) 2.04 -1.15 -0.04; Hf(s) -2.15 0.95 -0.04; Hf(s) -1.11 -2.20 0.06; N(s) -0.05 -0.10 -0.01"}, "run_times": ["a search for a fragment's poses with the learned potential PET-MAD (91 atoms): 554 s on 16 vCPUs (AMD EPYC).", "relaxations with a learned potential, and not DFT (91 atoms): 26 s on one shared H100.", "rev-vdW-DF2 relaxation of a slab, 4 runs (80 to 91 atoms): 41 to 3,239 s each on 16 vCPUs (AMD EPYC, Intel Xeon).", "rev-vdW-DF2 single point on a slab, with a search for lower electronic states, 3 runs (80 to 91 atoms): 50 to 641 s each on 16 vCPUs (AMD EPYC, Intel Xeon).", "r²SCAN+rVV10 single point on a slab, with a search for lower electronic states, 2 runs (80 to 91 atoms): 185 to 382 s each on 16 vCPUs (AMD EPYC, Intel Xeon).", "optB88-vdW single point on a slab, with a search for lower electronic states, 2 runs (80 to 91 atoms): 68 to 294 s each on 16 vCPUs (AMD EPYC, Intel Xeon).", "RPBE single point on a slab, with a search for lower electronic states, 2 runs (80 to 91 atoms): 59 to 60 s each on 16 vCPUs (AMD EPYC).", "rev-vdW-DF2 force constants of an adsorbate by finite differences in the DFT code, 2 runs (91 atoms): 483 to 1,159 s each on 16 vCPUs (AMD EPYC, Intel Xeon)."]}